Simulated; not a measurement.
{"step": "Al(N(CH3)2)2* + RuCl4* → Al(N(CH3)2)2Cl* + RuCl3*", "face": "RuAl(100)", "about": "Part of a network of reactions for the thermal atomic layer deposition of RuAl on itself. The slab was cut from the crystal at rev-vdW-DF2's lattice (a = 2.993 Å), and is 8.8 Å thick, with its lowest 57% of atoms held and Al outermost. In rev-vdW-DF2 it had the lowest surface energy of 8 endings of 5 low-index faces that aren't polar, each in its smallest cell, at chemical potentials midway between those of the film's equilibria with its two neighbouring solids. In rev-vdW-DF2's tests of this slab with Cl, CO and an adatom, a finer k-mesh than the energies' moved an energy of adsorption by up to 0.02 eV (0.9%), a wider cell (where the site was the same) by 0.02 eV (0.9%), and more held layers by 0.02 eV (1.2%), where the percentages are of those energies' mean size.", "method": "Plane-wave PAW DFT in our DFT code. rev-vdW-DF2 made the structures and vibrations, from starts that learned potentials proposed, and r²SCAN+rVV10, optB88-vdW and RPBE are single points on those structures. optB88-vdW is close kin to rev-vdW-DF2, so their agreement shows little, and RPBE has no dispersion, so it binds large fragments too weakly. A star marks what is adsorbed. Each fragment is alone in its cell on a clean face, where a film that grows is crowded and rough. Energies are electronic, with no zero-point energy unless they say so. The slab is Al72Ru54, with its lowest 72 atoms held, in a cell of 1.61 nm² by 27.5 Å, with a dipole correction. Its k-mesh is 2×2 shifted for structures and 3×3 for energies, which are extrapolated from a Gaussian smearing of 0.2 eV. Each energy had a search for lower electronic states. rev-vdW-DF2's also tested for a magnet, and the other methods have spin only where it found one. Wavenumbers are with the slab held still, so by the reduced mass the stretch of a bond to one of its atoms is too low, by up to about half where that atom is much the lighter. Reactants and products are each at their lowest found, and apart, from runs that aren't among those timed here. For a metal complex that any cycle doses, a whole silane, H2, O2, O3 and N2O, that is only among the forms in which it lands from the gas. Atoms count as bonded within 1.22 times the sum of their covalent radii plus 0.1 Å, and hollows of different stacking aren't told apart.", "search": "The learned potential PET-MAD began 18 scans and 40 guesses with the bonds half made, and refined the lowest, which it also tried at 24 other places. Another learned potential climbed from 32 copies of the lowest tops. DFT tried 1 of the lowest paths, and a lower one may exist. Moves between sites and conformers are taken to be faster than the step. One calculator jumped between all these structures, which is the likely cause of any warning on its trajectory's energy.", "known_errors": ["Against 15 barriers of small molecules on Ru, Rh, Ir and NiAl, derived from measurements (three are those of functionals that match molecular beams, one of them RPBE), the mean absolute error was 0.41 eV (46% of the mean size) in rev-vdW-DF2, 0.50 (55%) in r²SCAN+rVV10, 0.35 (39%) in optB88-vdW and 0.16 (18%) in RPBE. On average rev-vdW-DF2 put the 7 from the gas 0.56 eV (77%) too low, the 5 splittings on the surface 0.29 eV (31%) too low and the 3 recombinations 0.28 eV (22%) too high. In rev-vdW-DF2, 29 differences between them of over 0.2 eV (0.87 on average) were 58% off, and 86% had the right sign. So rev-vdW-DF2 missed our pass mark (0.2 eV and 25%, with differences under 50% off and 85% right in sign). RPBE met it. Trends between faces are barely tested. No measured case had a halogen, a precursor or a large ligand, or was on Mo or a silicide.", "In all 26 whole reactions that were checked against tabulated enthalpies (of metal halides, carbonyls and RuO₄), all four methods put the way from the gaseous precursor to the film too far uphill, by a mean 1.6 to 1.9 eV a molecule (47% to 57% of the mean size). Their spread doesn't show this error, and how it's shared among the steps is unknown.", "A random 162 steps were searched again on PET-MAD alone, about three times as hard and from another seed. In rev-vdW-DF2 its top was over 0.1 eV lower (about 14% of a typical barrier) in 24, and that much higher in 11. Only 10 of the lower ones were converged saddles that lead to the products, and those were at most 0.5 eV lower.", "As a test of the program alone, VASP made r²SCAN+rVV10 single points on the same structures for 1099 steps of smaller fragments without spin. Its barriers differed from our DFT code's by a mean 0.004 eV (0.6% of their mean size), and by at most 0.03."], "outcome": "The top is a saddle that was converged on DFT's forces, with a negative curvature along its mode. DFT relaxations from its two sides gave the structures before and after it. Those could stop at 0.05 eV/Å, so either may be a shelf and no true minimum.", "top_above_the_reactants_eV": {"rev-vdW-DF2": 0.09, "r²SCAN+rVV10": 0.14, "optB88-vdW": 0.02, "RPBE": 0.4, "range": "0.38 eV, 234% of their mean size (0.12 eV without RPBE)"}, "reaction_energy_eV": {"rev-vdW-DF2": -0.77, "r²SCAN+rVV10": -0.75, "optB88-vdW": -0.86, "RPBE": -0.79, "range": "0.11 eV, 14% of their mean size (0.11 eV without RPBE)", "signs": "agree"}, "rates": {"about": "By transition-state theory, at kT/h over the highest in free energy of the top and the two sides, with no tunnelling, diffusion or count of equivalent paths. Where two fragments meet, a constant is per site, and is to be multiplied by both coverages. The adsorbate's atoms vibrate harmonically on a rigid slab, with imaginary modes and those under 50 cm⁻¹ raised to that, which understates the entropy of what is loosely bound.", "°C": [200, 300, 400], "forward": {"rev-vdW-DF2_zero_point_change_to_the_top_eV": 0.0, "rev-vdW-DF2_prefactor_over_the_top_at_300_°C_per_s": "3.2e+12", "log10_rate_constant_per_s": {"rev-vdW-DF2": [11.6, 11.7, 11.9], "r²SCAN+rVV10": [11.0, 11.3, 11.5], "optB88-vdW": [12.3, 12.3, 12.4], "RPBE": [8.3, 9.0, 9.5], "range": [4.0, 3.3, 2.9], "range_without_RPBE": [1.3, 1.0, 0.9]}}, "backward": {"rev-vdW-DF2_zero_point_change_to_the_top_eV": -0.02, "rev-vdW-DF2_prefactor_over_the_top_at_300_°C_per_s": "1.4e+12", "log10_rate_constant_per_s": {"rev-vdW-DF2": [3.2, 4.8, 5.9], "r²SCAN+rVV10": [2.9, 4.5, 5.7], "optB88-vdW": [3.0, 4.6, 5.8], "RPBE": [-0.3, 1.9, 3.4], "range": [3.5, 2.9, 2.5], "range_without_RPBE": [0.3, 0.3, 0.2]}}}, "in_rev-vdW-DF2": {"apart": {"Al(N(CH3)2)2*": "Al to 4 Al and 1 Ru; N to 1 Al (×2)", "RuCl4*": "Ru to 4 Al; Cl to 1 Al (×4)", "Al(N(CH3)2)2Cl*": "Al to 4 Al and 1 Ru; N to 1 Al (×2)", "RuCl3*": "Ru to 4 Al and 1 Ru; Cl to 1 Al (×3)"}, "along_the_path": {"before": {"eV_against_the_top_on_the_structures_mesh": -0.02, "parting_Ru20–Cl23_Å": 2.49, "forming_Al1–Cl23_Å": 3.34, "bonded": "Al to 4 Al and 1 Ru; N to 1 Al (×2); Ru to 2 Al; Cl to 1 Al (×4)"}, "top": {"eV_against_the_top_on_the_structures_mesh": 0.0, "parting_Ru20–Cl23_Å": 2.72, "forming_Al1–Cl23_Å": 2.89, "bonded": "Al to 4 Al and 1 Ru; N to 1 Al (×2); Ru to 2 Al; Cl to 1 Al (×4)"}, "after": {"eV_against_the_top_on_the_structures_mesh": -0.79, "parting_Ru20–Cl23_Å": 4.33, "forming_Al1–Cl23_Å": 2.31, "bonded": "Al to 4 Al and 1 Ru; N to 1 Al (×2); Ru to 4 Al and 1 Ru; Cl to 1 Al (×4)"}}, "at_the_top": {"bonds_to_the_slab_Å": {"Al1–Ru(s)": [2.44], "Al1–Al(s)": [2.63, 2.64, 2.7, 2.99], "N6–Al(s)": [2.13], "N15–Al(s)": [2.11], "Ru20–Al(s)": [2.51, 2.52], "Cl21–Al(s)": [2.53], "Cl22–Al(s)": [2.38], "Cl23–Al(s)": [2.45], "Cl24–Al(s)": [2.34]}, "own_bonds_Å": {"Al1–N6": 1.93, "C2–N6": 1.48, "N6–C7": 1.48, "Al1–N15": 1.93, "C11–N15": 1.48, "N15–C16": 1.48, "Ru20–Cl21": 2.38, "Ru20–Cl22": 2.45, "Ru20–Cl23": 2.72, "Ru20–Cl24": 2.42}, "bader_charge_e": -2.69, "bader_charges_e": {"Al1": 2.06, "C2": 0.29, "N6": -1.49, "C7": 0.29, "C11": 0.3, "N15": -1.5, "C16": 0.29, "Ru20": -0.13, "Cl21": -0.67, "Cl22": -0.73, "Cl23": -0.76, "Cl24": -0.7}, "work_function_eV": {"clean": 3.39, "with_it": 3.61}, "d_band_centre_of_the_bonded_atoms_when_clean_eV": -1.23, "largest_move_of_a_slab_atom_Å": 0.43, "wavenumbers_cm-1": "91i 36 68 69 92 102 111 122 127 133 141 150 155 169 176 184 194 198 204 213 213 223 240 244 248 256 263 288 289 298 361 378 409 421 509 566 890 896 1016 1018 1071 1074 1092 1093 1130 1134 1202 1207 1381 1384 1404 1409 1411 1416 1430 1434 1436 1437 1447 1453 2883 2886 2895 2897 2941 2945 2952 2954 2968 2975 3022 3026", "structure_Å": "Al1 0.00 0.00 1.61; C2 2.00 1.52 3.03; H3 1.50 2.35 2.50; H4 3.08 1.76 3.08; H5 1.61 1.47 4.06; N6 1.78 0.24 2.31; C7 2.46 -0.84 3.06; H8 3.54 -0.62 3.13; H9 2.06 -0.92 4.09; H10 2.32 -1.80 2.56; C11 -2.65 -0.60 3.02; H12 -2.29 -0.74 4.05; H13 -2.67 -1.58 2.52; H14 -3.67 -0.19 3.06; N15 -1.78 0.34 2.27; C16 -1.87 1.66 2.93; H17 -1.21 2.39 2.44; H18 -2.89 2.07 2.88; H19 -1.58 1.58 3.99; Ru20 -1.28 -5.28 2.05; Cl21 1.03 -5.68 2.43; Cl22 -3.72 -5.21 2.33; Cl23 -0.34 -2.76 2.41; Cl24 -1.72 -7.64 2.40; Ru(s) 0.07 0.21 -0.82; Al(s) -2.21 0.32 0.20; Al(s) 0.08 2.50 -0.02; Al(s) 2.32 0.28 0.25; Al(s) 0.05 -2.14 0.07; Al(s) -2.02 -3.99 0.01; Al(s) 0.11 -6.04 0.10; Al(s) -4.13 -6.01 0.13; Al(s) -2.00 -8.18 0.13"}}, "notes": ["Whatever has over nine atoms other than H is in a wider cell than the rest. Each energy is taken against its own cell's clean slab."], "doubts": ["Some of these results are doubtful; see the notes after them."], "notes_on_the_results": {"doubts": ["RuCl3* is 0.34 eV higher in rev-vdW-DF2 in the lowest pose found with no bond past the usual limit."]}, "run_times": ["a search for a fragment's poses with the learned potential PET-MAD (145 atoms): 949 s on 16 vCPUs (AMD EPYC).", "a search for a step's saddles with the learned potential PET-MAD (150 atoms): 2,015 s on 16 vCPUs (AMD EPYC).", "rev-vdW-DF2 search for a saddle and its ends in our DFT code, with the learned potential PET-MAD choosing the steps (150 atoms): 1,989 s on 16 vCPUs (AMD EPYC).", "rev-vdW-DF2 relaxation of a slab in our DFT code (126 atoms): 84 s on 16 vCPUs (AMD EPYC).", "rev-vdW-DF2 single point on a slab in our DFT code, with a search for lower electronic states, 2 runs (126 atoms): 52 to 442 s each on 16 vCPUs (AMD EPYC).", "r²SCAN+rVV10 single point on a slab in our DFT code, with a search for lower electronic states, 2 runs (126 to 150 atoms): 205 to 325 s each on 16 vCPUs (AMD EPYC).", "optB88-vdW single point on a slab in our DFT code, with a search for lower electronic states, 2 runs (126 to 150 atoms): 91 to 111 s each on 16 vCPUs (AMD EPYC).", "RPBE single point on a slab in our DFT code, with a search for lower electronic states, 2 runs (126 to 150 atoms): 63 to 149 s each on 16 vCPUs (AMD EPYC).", "searches for saddles and their ends with a learned potential, and not DFT (150 atoms): 34 s on one shared H100.", "rev-vdW-DF2 single point on a slab in our DFT code, with a search for lower electronic states (150 atoms): 1,026 s on 32 vCPUs (Intel Xeon).", "a run of our DFT code that needed more memory, 2 runs (150 atoms): 654 to 1,147 s each on 16 vCPUs (AMD EPYC).", "rev-vdW-DF2 force constants of an adsorbate by finite differences in our DFT code, 2 runs (150 atoms): 1,581 to 3,352 s each on 32 vCPUs (Intel Xeon).", "rev-vdW-DF2 force constants of an adsorbate by finite differences in our DFT code, 2 runs (150 atoms): 2,003 to 2,066 s each on 16 vCPUs (AMD EPYC, Intel Xeon)."]}